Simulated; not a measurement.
{"formula": "Ca4GeP4", "space_group": "P4_2/nmc", "property": "point defect", "of": {"defect": "Ge vacancy"}, "method": {"name": "r²SCAN supercell at one k-point, searched from several starting structures in PBEsol, corrected for its size, and set against HSE06's band edges", "program": "VASP 6.6.1, with our DFT code for the band edges and the permittivity, and pydefect 0.10.1 for the correction"}, "notes": ["Charges from +4 to −4 were calculated, in a supercell of 54 atoms whose images lie 10.4 Å apart. There, at one mean-value k-point, away from Γ, VASP relaxed 54 defect structures with PBEsol, and then, with r²SCAN, the best at each charge that the defect held. A relaxation stops, often at its first step in the second functional, once it is predicted to gain under 4 meV more in the first or 8 meV in the second, and that gain is counted. One that runs out of steps may have up to 50 meV left. The size correction (after Kumagai and Oba) uses a static permittivity of 15.6 to 17.4 by axis, from our DFT code's perturbation theory with r²SCAN. That functional gives this crystal a direct gap of only 0.42 eV, so the permittivity is a rough one, from a coarse k-mesh that avoids the points of high symmetry.", "At a charge of −2 or above, the vacancy's holes can bond the anions around it in many ways. So further starting structures brought those anions together, or moved one towards the empty site. The most promising new structures, if any, were also relaxed in r²SCAN, and count where it finds them clearly lower. A still lower one isn't ruled out."], "caution": "The crystal's structure or ground state is in some doubt; see the notes after the results.", "values": {"host_band_gap_eV": 0.81, "stable_charges": [2, 0], "further_charges_may_be_stable": true, "transition_levels": [{"charges": "+2/0", "above_valence_band_eV": 0.67, "below_conduction_band_eV": 0.14}], "formation_energy_with_fermi_level_at_valence_band_top_eV": {"+4": 1.09, "+3": 0.63, "+2": 0.43, "0": 1.77, "-1": 2.93, "-2": 3.74, "-3": 4.65, "-4": 5.34}, "formation_energy_with_fermi_level_in_mid_gap_eV": 1.24, "growth_for_these_energies": {"favours_the_defect": "most", "chemical_potentials_from_elements_at_0_K_eV": {"Ge": 0.0}, "in_equilibrium_with": ["the phases into which the crystal would decompose, in its place", "elemental Ge"]}}, "structure": {"origin_choice": 2, "cell": {"a": 8.295, "c": 6.191}, "sites": [["Ca", "8g", 0.25, 0.0184, 0.5696], ["Ge", "2a", 0.75, 0.25, 0.75], ["P", "8g", 0.25, 0.517, 0.0369]], "relaxed_in": "r²SCAN", "starting_structure": "a calculated one from the Alexandria database"}, "ground_state": {"method": "r²SCAN", "program": "our DFT code", "energy_above_hull_meV_per_atom": 26, "magnetic_order": "none"}, "notes_on_the_results": {"notes": ["Aligned by the mean electrostatic potential, HSE06's valence-band top lies 0.26 eV below r²SCAN's, and its conduction-band bottom 0.12 eV above r²SCAN's, whose gap is 0.43 eV with the supercell's settings. Unless it is said below, a deep level stays put while those edges move, so its depth changes by that edge's shift.", "The level (+2/0) takes more than one electron at once, but there the charge +1 lies 0.03 eV higher by a hydrogen-like estimate, so near that a negative U isn't shown. No negative state was found to be stable in the gap (though the crossing (0/−4) lies only 0.09 eV inside the conduction band).", "At a charge of 0, one P atom nearby moves 1.7 Å towards the site, and then has 2 P at 2.26 Å and 1 Ca at 2.69 Å. At a charge of +2, one P atom nearby moves 2.4 Å, into the empty site, and then has 3 P at 2.21 to 2.24 Å.", "At a charge of −4 it or the atoms near it can rearrange, but the best such structure that was found misses being stable by 0.34 eV where it comes nearest: its 4 nearest P (at first 2.34 Å away) move about 0.2 Å outwards.", "These energies put the crystal 21 meV per atom above its competing phases of other formulas, which is within the functional's error, so it is taken as level with them, which narrows the chemical potentials' range or fixes them.", "At a charge of −3, where it isn't stable, the last carriers may be the band's own, which only so small a cell holds near the defect. The size correction reaches 2.3 eV, so the energy at a charge of −4 is less sure. At a charge of +2 it has in effect become P on Ge's site beside a vacancy of P. No barrier to that change was calculated, so a plain vacancy may persist, with other levels. Only the nearest neighbours are listed, so longer bonds may be left out.", "The remaining notes are on the crystal's structure and ground state.", "The crystal lies 26 meV per atom above another structure of this formula, one built by analogy with a form of Ca₄SiP₄, in space group P-43n.", "In r²SCAN, a gap as narrow as this crystal's is often half the real one, or less."], "on_the_method": {"known_error": "This sort of defect wasn't checked systematically, but donors' levels deeper than 0.1 eV were 0.4 eV from measured ones on average, and anion vacancies' 0.6 eV; formation energies were 0.5 eV off for Schottky and Frenkel pairs, nearly all in halides, and a like calculation of neutral oxygen vacancies was 0.8 eV off."}}, "run_times": {"this_property": ["Our DFT code, r²SCAN single point (18 atoms, 24 k-points): 12 s on 4 vCPUs (AMD EPYC).", "Our DFT code, HSE06 single point with band energies (18 atoms, 54 k-points, bands at 2 k-points): 2.9 min on 16 vCPUs (AMD EPYC).", "Our DFT code, r²SCAN single point with band energies (18 atoms, 54 k-points, bands at 4 k-points): 13 s on 4 vCPUs (AMD EPYC).", "Our DFT code, r²SCAN DFPT permittivity and Born charges with their ground state (18 atoms, 36 k-points): 2.4 min on 16 vCPUs (AMD EPYC).", "Our DFT code, r²SCAN DFPT Γ-point phonons with their ground state (18 atoms, 36 k-points): 11 min on 16 vCPUs (AMD EPYC).", "pydefect, finite-size charge corrections, 51 runs: 2 to 4 s each on 4 vCPUs, summing to 1.8 min.", "Its runs, timed or not, include those on the perfect crystal, and any on an element, but not those behind its hull of competing phases."]}}